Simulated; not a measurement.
{"formula": "Co2Mn3Cr3O16", "space_group": "Cm", "property": "plasma frequency and Fermi velocity", "method": {"name": "r²SCAN+U (U = 2.3 eV on Co, 1.7 eV on Mn and 1 eV on Cr)", "program": "The DFT code and BoltzTraP2 26.3.1", "known_error": "In our tests on 28 metals, its plasma frequencies missed the measured ones by 13% in the median and were mostly too high, most of all in the magnets Fe and FeSn, at 1.7 and 2.6 times the measured."}, "notes": ["BoltzTraP2 interpolated the bands from 690 irreducible k-points. The sums over the Fermi surface are at 300 K, without spin–orbit coupling. The plasma frequency is Drude's, unscreened. All electrons are taken to have one mean free path λ, which isn't calculated. Correlations that make electrons heavier are left out.", "These figures depend on the U, and this method can leave a real Mott insulator metallic.", "These are the figures of the magnetic order that is given, and can change much with that order.", "The remaining notes are on the crystal's structure and ground state.", "r²SCAN+U can choose the wrong magnetic order, or give one to a crystal that really has none."], "caution": "The crystal's structure or ground state is in some doubt; see the notes after the results.", "structure": {"cell": {"a": 9.849, "b": 5.683, "c": 8.542, "beta": 90.41}, "sites": [["Co", "2a", 0, 0, 0], ["Co", "2a", 0.3355, 0, 0.5025], ["Mn", "2a", 0.4959, 0, 0.2332], ["Mn", "4b", 0.0791, 0.2459, 0.7286], ["Cr", "2a", 0.8283, 0, 0.7188], ["Cr", "4b", 0.2458, 0.2536, 0.2204], ["O", "2a", 0.0011, 0, 0.612], ["O", "2a", 0.1445, 0, 0.8581], ["O", "2a", 0.1953, 0, 0.3593], ["O", "2a", 0.3332, 0, 0.1146], ["O", "2a", 0.4933, 0, 0.6185], ["O", "2a", 0.6622, 0, 0.8354], ["O", "2a", 0.6643, 0, 0.3389], ["O", "2a", 0.8393, 0, 0.1265], ["O", "4b", 0.0839, 0.2446, 0.1227], ["O", "4b", 0.2525, 0.2474, 0.6196], ["O", "4b", 0.405, 0.2167, 0.3615], ["O", "4b", 0.4266, 0.2867, 0.8576]], "relaxed_in": "r²SCAN+U (U = 2.3 eV on Co, 1.7 eV on Mn and 1 eV on Cr)", "starting_structure": "a calculated one from the Materials Project"}, "values": {"plasma_frequency_eV": 0.72, "rms_fermi_velocity_1e5_m_per_s": 0.81, "resistivity_times_mean_free_path_1e-16_ohm_m2": 86.3, "lowest_plasma_frequency_eV": 0.28, "highest_plasma_frequency_eV": 0.97, "resistivity_times_mean_free_path_along_best_axis_1e-16_ohm_m2": 52.5, "resistivity_times_mean_free_path_along_worst_axis_1e-16_ohm_m2": 364, "spin_polarisation_of_current_percent": 100}, "ground_state": {"method": "r²SCAN+U", "program": "dft", "energy_above_hull_meV_per_atom": 145, "magnetic_order": "ferrimagnetic", "kind_of_order_is_decided_in_this_method": false}, "notes_on_the_results": {"notes": ["The plasma frequency is 0.97 eV along a, 0.74 along b and 0.28 along c, with a root mean square of 0.72.", "The resistivity times λ is 52.5 × 10⁻¹⁶ Ω m² along a, 77.2 along b and 364 along c, with a harmonic mean of 86.3.", "The mean plasma frequency is 0.72 eV for the majority spin and 0.00 eV for the minority spin, which add in squares. In these sums the two spins have 0.31 and 0.00 states per eV and atom. With one relaxation time, the current's spin polarisation is 100%, in favour of the majority spin.", "The remaining notes are on the crystal's structure and ground state.", "The magnetic order is undecided, since the lowest states are too close to rank with confidence.", "The crystal comes out as a metal with its U, which suits insulators: a U favours moments, and an order of charges or orbitals that would open a gap can be missed."]}, "run_times": {"this_property": ["r²SCAN+U single point with band energies, 6 runs (24 atoms, 360 k-points, spin-polarised): from 95 s (bands at 93 k-points) to 3.6 min (bands at 320 k-points) on 16 vCPUs (AMD EPYC), summing to 17 min.", "BoltzTraP2, band interpolation and Boltzmann transport, 3 runs (24 atoms, 7 bands): from 4 s (93 irreducible k-points) to 6 s (690 irreducible k-points) on 4 vCPUs (AMD EPYC), summing to 14 s.", "Together these used 4.5 vCPU-hours."]}}